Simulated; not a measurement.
{"formula": "Pd2AgZn3", "space_group": "P4/mmm", "property": "orbital make-up of the electronic states", "method": {"name": "r²SCAN, with Löwdin's projections of the states", "program": "our DFT code", "known_error": "In our tests on 61 crystals, our DFT code and VASP agreed within 0.05 eV on a centre and 1 point on a share nine times in ten, but another choice of orbitals often changes a share by 10 to 60% of itself, and typically moves a centre by 0.1 eV, or by 0.3 for an early metal's d and 0.7 for a metal's p."}, "notes": ["Our DFT code projects the states on free atoms' orbitals, made orthogonal by Löwdin's method, and our own script averages over energy, so counts and shares are approximate.", "A shell's centre is the mean energy of the middle 80% of its filled states, over all its element's atoms, and its marks are the means around their 10% and 90% points. Its count includes its share of the bonds, so a formally empty shell has one too.", "In our tests against measurement (in arXiv:1505.05245 and arXiv:2007.11150), r²SCAN put the d states of Zn and Cd 1.6 to 3.2 eV too high.", "Energies are from the Fermi level, and states are counted down to −12 eV, or −17 for Zn 3d. A shell may have gaps between its marks, so its centre is a mean and needn't be a level. Weight in a distant band can pull a mark far out, and the centre too.", "Densities of states are of both spins, and are converged to about 5%, except beside narrow peaks and in dips. Those at the Fermi level are averaged over about 0.1 eV, so beside a steep edge they take in its tail."], "caution": "Some of these results are doubtful; see the notes after them.", "values": {"filled_shells": {"Pd 4d": {"electrons_per_atom": 9.6, "centre_eV": -3.4, "lower_mark_eV": -5.6, "upper_mark_eV": -2.1}, "Ag 4d": {"electrons_per_atom": 9.9, "centre_eV": -5.42, "lower_mark_eV": -6.9, "upper_mark_eV": -4.3}, "Zn 3d": {"electrons_per_atom": 10.0, "centre_eV": -7.64, "lower_mark_eV": -8.0, "upper_mark_eV": -6.8}}, "states_at_the_fermi_level_per_eV_per_atom": 0.29, "mean_states_per_eV_per_atom_in_ranges_from_the_fermi_level": {"−1.5 to 0 eV": 0.26, "−0.3 to 0 eV": 0.28, "0 to 0.3 eV": 0.31, "0 to 1.5 eV": 0.28}, "shares_at_the_fermi_level_percent": {"Pd 4d": 21, "Ag 4d": 2, "Zn 3d": 1, "the rest": 76}, "states_at_the_fermi_level_per_eV_per_atom_of_its_element": {"Pd 4d": 0.18, "Ag 4d": 0.043, "Zn 3d": 0.006}}, "structure": {"cell": {"a": 2.925, "c": 10.159}, "sites": [["Pd", "2g", 0, 0, 0.3397], ["Ag", "1a", 0, 0, 0], ["Zn", "1d", 0.5, 0.5, 0.5], ["Zn", "2h", 0.5, 0.5, 0.1804]], "relaxed_in": "r²SCAN", "starting_structure": "a calculated one from the Alexandria database"}, "ground_state": {"method": "r²SCAN", "program": "our DFT code", "energy_above_hull_meV_per_atom": 25, "magnetic_order": "none"}, "notes_on_the_results": {"notes": ["Within 1.5 eV of the Fermi level the density of states, per eV and atom and averaged over about 0.1 eV, is highest (0.31) at +0.15 eV. Within 1.5 eV of the Fermi level it is lowest (0.22) at −0.85 eV.", "The rest of the states lies in shells that aren't named, such as most elements' outer s, or in no orbital, as between the atoms. At the Fermi level it is so large that the named shells are a poor description. Most metals' empty p shells aren't projected on, so their neighbours' counts and shares take in part of that weight."]}, "run_times": {"this_property": ["Our DFT code, r²SCAN single point with density of states (6 atoms, 576 k-points, 3,388-point k-mesh for the density of states): 29 s on 4 vCPUs (AMD EPYC)."]}}